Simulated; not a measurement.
{"material": "amorphous SiO₂/largely crystalline HfO₂ with an oxide layer of 50% Ca and 50% Dy", "family": "dipole layers between amorphous silica and largely crystalline hafnia", "design": {"dopant": "Ca", "codopant": "Dy", "share": 50}, "added_cations_1e14_per_cm2": {"Ca": 3.63, "Dy": 3.63}, "method": "Learned potentials made this structure. NEP89 quenched the two films, and PET-MAD relaxed them, and then, with every mass set to 25 u, melted the middle of the stack at 5000 K, held it at 3200 K for 4.5 ps, cooled it to 1400 K in 9 ps and then to 100 K, and relaxed it. r²SCAN in our DFT code at 500 eV (PAW, Γ point, dipole correction) then relaxed it for up to 12 steps, towards 0.12 eV/Å. Atoms tagged 0 stayed where the potentials put them, and those tagged 2 moved as one body. The undoped stacks' and crystalline oxides' values were calculated beforehand in our DFT code, with the same PAW files. A threshold shift is the vacuum step of a blank, which is the same stack with a layer of HfO₂, less this stack's. The learned potential is poor for open 4f shells, so it melted Y in place of Dy, and only the DFT relaxation tells the two apart. There Dy is trivalent, with its 4f electrons held in the core, so their levels are left out of the gap.", "check_against_measurements": "This method missed its check: for six elements, differences between mean shifts were 0.32 V off, where 0.25 was allowed and predicting no change gives 0.44. That supports a large change's direction, and not its size. The other quantities are unchecked. No measured shift was compared for Ca. Measured with Dy alone, in other stacks: about −0.25 V from a 1 nm cap, of which an unknown share reached the interface (Van Elshocht et al., Journal of Vacuum Science and Technology B 27, 209, 2009).", "limits": "There is no silicon channel, gate metal or fixed charge, and the layer was put at the interface by hand. The potentials have no explicit long-range electrostatics. PET-MAD's energies favour large dipoles more than r²SCAN's do, so it probably exaggerates differences between layers. The slab's free faces can set its gap. The melt's height is fixed by an assumed volume for each oxide, which the added thickness mostly repeats.", "note": "This is one small glass. Its step scatters from glass to glass by 0.6 to 1.2 V, depending on the layer, so only the mean of many is a prediction. A state's shares are as our DFT code divides it among the atoms, and another division would give other shares.", "caution": "Some of these results are doubtful; see the notes after them.", "zero_of_the_shifts": "The blank only adds HfO₂ to HfO₂, which should shift nothing, yet its vacuum step lies 0.26 ± 0.05 V from that of the stack with no layer, for an unknown cause. So the zero of these shifts is unsure by about that much, and those from the blank were mostly more negative than the measured ones.", "threshold_shift_of_all_cells_V": {"mean": -0.68, "standard_error": 0.082, "cells": 128, "mean_from_the_stack_with_no_layer": -0.415}, "r2SCAN": {"vacuum_step_hafnia_less_silica_eV": -1.35, "slab_gap_eV": 3.827, "highest_filled_state_shares": {"Si": 0.0, "O": 0.94, "Hf": 0.02, "Ca": 0.02, "Dy": 0.02}, "lowest_empty_state_shares": {"Si": 0.0, "O": 0.41, "Hf": 0.59, "Ca": 0.0, "Dy": 0.0}, "threshold_shift_V": -0.194, "largest_force_left_eV_per_angstrom": 0.353, "dopants": {"Ca": {"effective_coordination_number": 4.73, "oxygen_bond_angstrom": 2.334, "share_of_its_oxygens_on_Si": 0.4, "share_of_its_oxygens_on_Hf": 0.75}, "Dy": {"effective_coordination_number": 4.93, "oxygen_bond_angstrom": 2.25, "share_of_its_oxygens_on_Si": 0.48, "share_of_its_oxygens_on_Hf": 0.57}}, "Si_O_Si_bridges": 41, "oxygens_on_one_Si": 14, "O_O_bonds": 0}, "structure_from_the_learned_potentials": {"cell_angstrom": [10.5, 10.5, 29.0], "elements": "Si O Si Si Si O O O O Si O O Si O O O O O Si O O Si O O Si Si O Si O Si O O O O Si O O Si O Si O O O Si Si O Si Si Si O Si O O O Si O O O O O O O O Si O O O O O Si O O Hf O Hf O O O O O O Hf O O O Hf Hf O Hf O O Hf Hf Hf O O Hf O Hf O O Hf Hf Hf O Hf O O O Hf O O Hf Hf Hf O O O O O O Hf O O Hf O O O O O O O O O O Hf O O Hf Hf O O O O Ca Ca Ca O O O O O O Ca O Dy Dy Dy Dy O O O", "tags": "000010011100010000011100110110011101101110000110110000111001101111001000221212122212212122222111211121122122221122122121122111222221111112111111111111111111111111", "positions_angstrom": [[8.664, 9.329, 6.292], [10.185, 8.838, 6.231], [7.684, 6.596, 6.145], [7.259, 2.282, 8.571], [6.692, 9.169, 11.043], [2.057, 10.131, 6.213], [5.978, 1.662, 7.778], [2.732, 4.573, 11.394], [4.443, 5.974, 12.917], [2.762, 2.341, 9.183], [9.453, 3.037, 5.298], [3.985, 9.291, 7.688], [4.941, 5.082, 6.318], [10.017, 10.445, 9.718], [10.035, 4.465, 7.548], [1.264, 8.725, 8.277], [8.048, 9.364, 7.812], [1.68, 3.224, 8.345], [7.469, 8.053, 8.612], [5.385, 9.58, 10.139], [3.583, 7.692, 9.947], [2.214, 0.645, 11.756], [6.226, 5.941, 5.802], [8.746, 0.332, 5.682], [5.252, 4.323, 9.229], [4.235, 4.622, 12.01], [8.416, 2.32, 7.456], [8.881, 0.666, 10.638], [4.14, 3.169, 9.357], [5.539, 1.998, 6.232], [4.389, 0.881, 5.961], [10.439, 8.014, 10.49], [7.882, 10.193, 11.488], [7.783, 1.442, 9.782], [3.386, 0.126, 7.003], [2.239, 1.848, 10.624], [0.509, 4.93, 10.008], [2.026, 5.938, 6.166], [9.564, 1.708, 11.661], [3.479, 3.634, 16.559], [6.763, 3.742, 9.074], [6.88, 1.986, 5.309], [7.811, 8.13, 5.544], [4.512, 8.522, 8.99], [0.859, 4.606, 8.462], [0.359, 4.01, 12.497], [9.418, 3.082, 12.535], [1.22, 8.806, 6.656], [1.197, 5.012, 11.474], [5.264, 5.065, 10.703], [9.922, 4.499, 5.919], [8.8, 5.603, 5.523], [1.813, 5.718, 7.767], [5.887, 7.891, 8.471], [10.409, 7.566, 12.075], [1.204, 6.502, 12.101], [4.435, 2.34, 16.66], [4.932, 5.23, 7.922], [3.539, 5.602, 5.7], [1.788, 9.786, 10.817], [1.426, 1.087, 13.07], [0.9, 5.006, 5.402], [6.068, 8.492, 12.367], [0.663, 9.244, 9.745], [7.617, 8.032, 10.226], [9.053, 6.74, 12.396], [4.967, 3.49, 6.008], [1.839, 7.519, 5.913], [0.148, 8.634, 13.223], [8.409, 1.913, 5.885], [7.998, 6.759, 7.76], [3.024, 1.074, 8.246], [6.266, 5.241, 22.176], [7.378, 3.491, 21.885], [2.927, 0.13, 19.712], [10.099, 10.488, 21.688], [5.735, 8.13, 16.144], [7.708, 1.742, 23.699], [6.692, 1.594, 20.067], [4.9, 1.738, 23.651], [10.098, 3.484, 21.684], [3.602, 10.488, 23.274], [1.865, 0.059, 18.134], [2.13, 10.487, 21.882], [7.379, 10.493, 21.886], [6.199, 9.263, 14.438], [1.014, 1.738, 22.165], [1.549, 5.191, 20.105], [1.016, 8.738, 22.167], [2.458, 8.739, 23.697], [2.457, 1.741, 23.69], [8.854, 3.488, 23.272], [1.016, 5.237, 22.166], [5.664, 5.404, 18.439], [7.004, 0.016, 17.989], [10.377, 0.143, 16.491], [6.267, 8.742, 22.174], [4.437, 7.322, 18.585], [8.221, 7.025, 19.722], [2.043, 8.719, 20.069], [4.85, 10.491, 21.691], [2.746, 6.843, 19.612], [0.082, 5.714, 17.363], [8.853, 10.49, 23.274], [7.71, 5.239, 23.702], [0.556, 3.784, 14.875], [10.152, 1.739, 23.644], [4.9, 5.24, 23.65], [2.128, 6.988, 21.884], [6.264, 1.741, 22.175], [10.451, 3.616, 16.764], [9.345, 5.518, 18.972], [3.602, 6.987, 23.276], [3.6, 3.488, 23.274], [8.09, 0.044, 19.703], [10.097, 6.987, 21.684], [4.9, 8.738, 23.647], [2.432, 3.611, 17.837], [2.457, 5.238, 23.696], [9.566, 2.633, 14.098], [1.591, 6.896, 17.973], [8.856, 6.988, 23.275], [7.71, 8.744, 23.701], [9.282, 1.495, 19.15], [2.837, 3.519, 19.848], [9.674, 7.346, 16.879], [4.849, 6.988, 21.691], [10.152, 5.236, 23.64], [4.849, 3.488, 21.692], [2.129, 3.49, 21.879], [10.152, 8.733, 23.643], [6.808, 5.392, 20.123], [9.258, 8.808, 19.36], [4.528, 10.183, 18.542], [1.555, 1.816, 20.064], [5.595, 1.612, 18.237], [4.059, 5.086, 19.57], [7.378, 6.992, 21.891], [4.952, 6.509, 14.899], [5.829, 8.706, 18.078], [6.371, 3.547, 18.156], [6.736, 8.718, 20.043], [8.114, 9.319, 14.556], [7.038, 6.923, 18.109], [10.001, 0.126, 14.213], [3.985, 1.669, 14.018], [8.235, 3.496, 19.684], [5.648, 0.5, 14.726], [4.192, 8.161, 14.187], [3.65, 0.087, 12.277], [2.535, 3.463, 15.22], [4.06, 1.954, 19.498], [4.372, 5.07, 16.457], [9.056, 7.333, 14.706], [6.796, 6.344, 14.303], [7.144, 5.839, 12.192], [0.344, 8.961, 17.783], [0.472, 1.728, 17.836], [3.66, 8.406, 12.05], [0.232, 5.634, 15.212], [8.174, 3.981, 12.163], [4.706, 3.348, 12.778]]}, "structure_after_r2SCAN": {"cell_angstrom": [10.5, 10.5, 29.0], "elements": "Si O Si Si Si O O O O Si O O Si O O O O O Si O O Si O O Si Si O Si O Si O O O O Si O O Si O Si O O O Si Si O Si Si Si O Si O O O Si O O O O O O O O Si O O O O O Si O O Hf O Hf O O O O O O Hf O O O Hf Hf O Hf O O Hf Hf Hf O O Hf O Hf O O Hf Hf Hf O Hf O O O Hf O O Hf Hf Hf O O O O O O Hf O O Hf O O O O O O O O O O Hf O O Hf Hf O O O O Ca Ca Ca O O O O O O Ca O Dy Dy Dy Dy O O O", "tags": "000010011100010000011100110110011101101110000110110000111001101111001000221212122212212122222111211121122122221122122121122111222221111112111111111111111111111111", "positions_angstrom": [[8.664, 9.329, 6.292], [10.185, 8.838, 6.231], [7.684, 6.596, 6.145], [7.259, 2.282, 8.571], [6.658, 9.164, 10.965], [2.057, 10.131, 6.213], [5.978, 1.662, 7.778], [2.808, 4.396, 11.219], [4.118, 5.917, 12.842], [2.794, 2.35, 9.173], [9.453, 3.037, 5.298], [3.985, 9.291, 7.688], [4.941, 5.082, 6.318], [9.903, 10.313, 9.587], [10.035, 4.465, 7.548], [1.264, 8.725, 8.277], [8.048, 9.364, 7.812], [1.68, 3.224, 8.345], [7.469, 8.053, 8.612], [5.486, 9.673, 9.985], [3.604, 7.796, 10.05], [2.223, 0.668, 11.767], [6.226, 5.941, 5.802], [8.746, 0.332, 5.682], [5.278, 4.32, 9.2], [4.284, 4.595, 11.898], [8.416, 2.32, 7.456], [8.849, 0.59, 10.544], [4.197, 3.146, 9.3], [5.539, 1.998, 6.232], [4.389, 0.881, 5.961], [10.537, 7.968, 10.502], [7.876, 10.149, 11.467], [7.717, 1.397, 9.772], [3.386, 0.126, 7.003], [2.358, 1.861, 10.644], [0.493, 4.952, 9.982], [2.026, 5.938, 6.166], [9.673, 1.624, 11.448], [3.9, 3.312, 16.136], [6.803, 3.765, 9.057], [6.88, 1.986, 5.309], [7.811, 8.13, 5.544], [4.512, 8.522, 8.99], [0.859, 4.606, 8.462], [0.454, 3.854, 12.309], [9.477, 2.98, 12.34], [1.22, 8.806, 6.656], [1.303, 4.902, 11.38], [5.296, 5.136, 10.63], [9.922, 4.499, 5.919], [8.8, 5.603, 5.523], [1.813, 5.718, 7.767], [5.887, 7.891, 8.471], [10.667, 7.492, 12.067], [1.42, 6.388, 11.999], [4.88, 2.044, 16.223], [4.932, 5.23, 7.922], [3.539, 5.602, 5.7], [1.684, 9.919, 10.772], [1.432, 1.246, 13.06], [0.9, 5.006, 5.402], [6.037, 8.395, 12.22], [0.646, 9.241, 9.72], [7.644, 7.976, 10.22], [9.324, 6.7, 12.455], [4.967, 3.49, 6.008], [1.839, 7.519, 5.913], [0.801, 8.565, 13.077], [8.409, 1.913, 5.885], [7.998, 6.759, 7.76], [3.024, 1.074, 8.246], [6.91, 4.785, 21.634], [8.022, 3.035, 21.343], [3.536, -0.305, 19.153], [10.744, 10.032, 21.146], [6.251, 7.677, 15.752], [8.353, 1.286, 23.157], [7.263, 1.131, 19.497], [5.544, 1.282, 23.109], [10.742, 3.028, 21.141], [4.246, 10.032, 22.732], [2.524, -0.384, 17.553], [2.774, 10.031, 21.34], [8.024, 10.037, 21.344], [6.455, 9.004, 14.196], [1.659, 1.282, 21.622], [2.164, 4.749, 19.584], [1.66, 8.282, 21.625], [3.102, 8.283, 23.155], [3.101, 1.285, 23.148], [9.498, 3.032, 22.73], [1.66, 4.781, 21.623], [6.282, 4.946, 17.925], [7.626, -0.452, 17.45], [10.772, -0.369, 16.206], [6.911, 8.286, 21.632], [5.069, 6.872, 18.143], [8.904, 6.538, 19.123], [2.588, 8.27, 19.491], [5.494, 10.035, 21.149], [3.368, 6.381, 19.104], [0.779, 5.132, 16.929], [9.498, 10.034, 22.732], [8.355, 4.783, 23.159], [0.944, 3.196, 14.423], [10.796, 1.283, 23.102], [5.545, 4.784, 23.108], [2.773, 6.532, 21.341], [6.908, 1.285, 21.632], [10.927, 3.042, 16.342], [9.982, 4.964, 18.526], [4.247, 6.531, 22.733], [4.244, 3.032, 22.732], [8.687, -0.417, 19.169], [10.741, 6.531, 21.142], [5.544, 8.282, 23.105], [2.855, 3.295, 17.403], [3.101, 4.782, 23.154], [9.565, 2.494, 13.877], [2.289, 6.4, 17.432], [9.5, 6.533, 22.733], [8.354, 8.289, 23.159], [9.891, 1.05, 18.751], [3.464, 3.068, 19.347], [10.27, 6.787, 16.619], [5.493, 6.533, 21.148], [10.796, 4.78, 23.098], [5.493, 3.032, 21.15], [2.773, 3.034, 21.337], [10.796, 8.278, 23.101], [7.43, 4.948, 19.575], [9.886, 8.36, 18.887], [5.144, 9.751, 18.019], [2.178, 1.346, 19.534], [6.191, 1.17, 17.62], [4.685, 4.616, 19.068], [8.023, 6.536, 21.349], [5.091, 6.272, 14.619], [6.434, 8.269, 17.655], [6.984, 3.101, 17.579], [7.364, 8.247, 19.522], [8.385, 8.824, 14.254], [7.673, 6.447, 17.528], [10.079, -0.193, 14.101], [4.569, 1.524, 13.8], [8.822, 3.023, 19.129], [6.149, 0.274, 14.7], [4.349, 8.055, 14.184], [3.559, -0.055, 12.355], [2.977, 3.105, 14.814], [4.656, 1.523, 18.909], [4.792, 4.733, 16.084], [8.985, 6.758, 14.777], [6.832, 5.985, 13.789], [7.446, 5.853, 11.753], [1.017, 8.44, 17.354], [1.039, 1.235, 17.422], [3.272, 8.191, 12.252], [0.764, 5.088, 14.865], [8.331, 3.941, 11.834], [4.938, 3.361, 12.594]]}, "notes_on_the_results": {"known_limit": "Where our DFT code holds a lanthanide's 4f shell in the core, it uses pslibrary's PAW files with an added f projector. That projector was set by agreement with VASP, so a repeat in VASP isn't wholly independent. "}, "run_times": ["melt and quench of 2 cells with the learned potential PET-MAD, 64 runs (162 atoms): 2,986 to 5,353 s each on 4 vCPUs (AMD EPYC, Intel Xeon).", "r²SCAN relaxation in our DFT code, 128 runs (162 atoms): 137 to 1,012 s each on 16 vCPUs (AMD EPYC, Intel Xeon).", "HSE06 single point in our DFT code, 4 runs (162 atoms): 480 to 729 s each on 16 vCPUs (AMD EPYC)."]}